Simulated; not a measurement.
{"formula": "Li4RhH4", "space_group": "I4/m", "property": "Bader charges", "method": {"name": "r²SCAN, with Bader's analysis of the density", "program": "our DFT code", "known_error": "In our tests on over 100 crystals, our DFT code's and VASP's mean charges of an element differed by 0.01 e in the median, and by about 0.3 e at most, in perchlorates, where our DFT code's match a calculation with all the electrons."}, "notes": ["A Bader charge is not an oxidation state: in a salt it's usually smaller, and in an alloy it also counts how the atoms share the space.", "Our own script averages the atoms' charges, and gives any maximum of the density on a bond between two like atoms of a non-metal or metalloid to those atoms.", "Electrons between the atoms, as in an electride, count as an atom's unless the density has a maximum there."], "values": {"mean_charges_e": {"Li": 0.86, "Rh": -0.98, "H": -0.62}, "mean_basin_volumes_Å3": {"Li": 3.5, "Rh": 27.1, "H": 9.6}}, "structure": {"cell": {"a": 6.25, "c": 4.074}, "sites": [["Li", "8h", 0.2202, 0.3853, 0], ["Rh", "2a", 0, 0, 0], ["H", "8h", 0.0651, 0.7358, 0]], "relaxed_in": "r²SCAN", "starting_structure": "a measured one from the Crystallography Open Database"}, "ground_state": {"method": "r²SCAN", "program": "our DFT code", "energy_above_hull_meV_per_atom": 0, "magnetic_order": "none"}, "run_times": {"this_property": ["Our DFT code, r²SCAN single point with Bader charges (9 atoms, 1,215 k-points): 20 s on 4 vCPUs (Intel Xeon)."]}}